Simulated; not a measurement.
{"series": "On CrF₃(01-12) at its fivefold site, one Cr atom takes 2 of an anionic ligand in exchange for the surface's halide", "what_changes": "the ligand", "about": "These values are gathered from the members' own records, and the series may have further members that aren't given here. A pair of members is compared in the methods that have both. The methods disagree on it if two put it in opposite orders, each by more than any stated margin, and it's otherwise too close to tell if one is within that margin. Signs are counted likewise. A percentage is null where the mean size is within the margin. Agreement between methods doesn't show that they're right.", "quantities": [{"quantity": "the energy to take up the last ligand from its acid, in eV", "methods_and_checks": ["A model of a step in thermal atomic layer etching. Materials and reagents are varied systematically, so this pair needn't be a known or workable etch. Each value is the energy of its equation's right side less the left, so a large positive one is a very unfavourable step. What isn't in square brackets is a gas. Each gas is the one written molecule, though some would condense or form dimers, as those of Al and Ga do strongly. Plane-wave PAW DFT, with no zero-point terms. Learned potentials proposed the structures, r²SCAN+rVV10 converged them, and any other method is a single point on those. RPBE has no dispersion term, so can put a state that dispersion binds, as it does a large adsorbed molecule, far too high. This sort missed our check against the temperatures at which chlorosilanes and TiCl₄ begin to etch fluoride powders, which tests only an order. Over 17 cases, the energy of an atom's whole removal from one flat face in r²SCAN+rVV10 put 28 of 38 like pairs (74%) in the measured order, where the mark was 75% and chance gives 50%. Those cases rest on seven slabs, and no other ligand or sort of surface was tested. With two or more ligands on the atom, one search alone can miss a far lower form. "], "members": [{"member": "CH₃", "note": "[Cr with 1 CH₃] + CH₄ → [Cr with 2 CH₃] + HF. By a learned potential, the surface with 2 CH₃ on its Cr atom and 2 F fewer is metastable by about 1.1 eV. HSE06-D3(BJ), RPBE and rev-vdW-DF2 are less sure here. Its own record lists a doubt.", "r²SCAN+rVV10": 2.29, "HSE06-D3(BJ)": 3.1, "rev-vdW-DF2": 2.26, "RPBE": 2.8}, {"member": "Cl", "note": "[Cr with 1 Cl] + HCl → [Cr with 2 Cl] + HF. By a learned potential, the surface with 2 Cl on its Cr atom and 2 F fewer is metastable by about 0.4 eV. HSE06-D3(BJ) and rev-vdW-DF2 are less sure here. Its own record lists a doubt.", "r²SCAN+rVV10": 0.17, "HSE06-D3(BJ)": 0.28, "rev-vdW-DF2": 0.13, "RPBE": 0.41, "ωB97M-V": 0.23}, {"member": "NMe₂", "note": "[Cr with 1 NMe₂] + HNMe₂ → [Cr with 2 NMe₂] + HF. In r²SCAN+rVV10 another spin of the surface lies within 0.3 eV, which the other methods didn't calculate and may prefer. On the surface one NMe₂ is more a radical than an anion. In the surface with 1 NMe₂ on its Cr atom and 1 F fewer, the gap has all but closed in r²SCAN+rVV10, and the methods can differ much over that. NMe₂ is dimethylamide. HSE06-D3(BJ) and rev-vdW-DF2 are less sure here. Its own record lists a doubt.", "r²SCAN+rVV10": 0.61, "HSE06-D3(BJ)": 1.13, "rev-vdW-DF2": 0.63}, {"member": "acac", "note": "[Cr with 1 acac] + Hacac → [Cr with 2 acac] + HF. With 2 acac, 1 of the surface's own F has gone to a new site, and that state's energy includes this, on which the methods can differ much. acac is acetylacetonate. By a learned potential, the surface with 2 acac on its Cr atom and 2 F fewer is metastable by about 1.2 eV. HSE06-D3(BJ) and rev-vdW-DF2 are less sure here. Its own record lists a doubt.", "r²SCAN+rVV10": -0.52, "HSE06-D3(BJ)": -0.27, "rev-vdW-DF2": -0.29, "RPBE": 1.04}, {"member": "hfac", "note": "[Cr with 1 hfac] + Hhfac → [Cr with 2 hfac] + HF. hfac is hexafluoroacetylacetonate. By a learned potential, the surface with 2 hfac on its Cr atom and 2 F fewer is metastable by about 1.6 eV. HSE06-D3(BJ) and rev-vdW-DF2 are less sure here. Its own record lists a doubt.", "r²SCAN+rVV10": 0.25, "HSE06-D3(BJ)": 0.85, "rev-vdW-DF2": 0.45, "RPBE": 1.92, "ωB97M-V": 0.21}]}, {"quantity": "the energy for the atom to leave with its ligands, in eV", "methods_and_checks": ["A model of a step in thermal atomic layer etching. Materials and reagents are varied systematically, so this pair needn't be a known or workable etch. Each value is the energy of its equation's right side less the left, so a large positive one is a very unfavourable step. What isn't in square brackets is a gas. Each gas is the one written molecule, though some would condense or form dimers, as those of Al and Ga do strongly. Plane-wave PAW DFT, with no zero-point terms. Learned potentials proposed the structures, r²SCAN+rVV10 converged them, and any other method is a single point on those. RPBE has no dispersion term, so can put a state that dispersion binds, as it does a large adsorbed molecule, far too high. This sort missed our check against the temperatures at which chlorosilanes and TiCl₄ begin to etch fluoride powders, which tests only an order. Over 17 cases, the energy of an atom's whole removal from one flat face in r²SCAN+rVV10 put 28 of 38 like pairs (74%) in the measured order, where the mark was 75% and chance gives 50%. Those cases rest on seven slabs, and no other ligand or sort of surface was tested. With two or more ligands on the atom, one search alone can miss a far lower form. "], "members": [{"member": "CH₃", "note": "[Cr with 2 CH₃] → [vacancy] + CrF(CH₃)₂. By a learned potential, the surface with 2 CH₃ on its Cr atom and 2 F fewer is metastable by about 1.1 eV. In r²SCAN+rVV10 the vacancy can heal by 1.5 eV. HSE06-D3(BJ), RPBE and rev-vdW-DF2 are less sure here. Its own record lists a doubt. ", "r²SCAN+rVV10": 5.05, "HSE06-D3(BJ)": 3.88, "rev-vdW-DF2": 3.86, "RPBE": 1.49}, {"member": "Cl", "note": "[Cr with 2 Cl] → [vacancy] + CrFCl₂. By a learned potential, the surface with 2 Cl on its Cr atom and 2 F fewer is metastable by about 0.4 eV. In r²SCAN+rVV10 the vacancy can heal by 1.5 eV. HSE06-D3(BJ) and rev-vdW-DF2 are less sure here. Its own record lists a doubt. ", "r²SCAN+rVV10": 6.01, "HSE06-D3(BJ)": 5.42, "rev-vdW-DF2": 4.62, "RPBE": 2.41}, {"member": "NMe₂", "note": "[Cr with 2 NMe₂] → [vacancy] + CrF(NMe₂)₂. In r²SCAN+rVV10 the vacancy can heal by 1.5 eV. HSE06-D3(BJ) and rev-vdW-DF2 are less sure here. Its own record lists a doubt. ", "r²SCAN+rVV10": 6.27, "HSE06-D3(BJ)": 5.48, "rev-vdW-DF2": 4.82, "RPBE": 1.73}, {"member": "acac", "note": "[Cr with 2 acac] → [vacancy] + CrF(acac)₂. With 2 acac, 1 of the surface's own F has gone to a new site, and that state's energy includes this, on which the methods can differ much. By a learned potential, the surface with 2 acac on its Cr atom and 2 F fewer is metastable by about 1.2 eV. In r²SCAN+rVV10 the vacancy can heal by 1.5 eV. HSE06-D3(BJ) and rev-vdW-DF2 are less sure here. Its own record lists a doubt. ", "r²SCAN+rVV10": 6.68, "HSE06-D3(BJ)": 5.8, "rev-vdW-DF2": 5.33, "RPBE": 1.41}, {"member": "hfac", "note": "[Cr with 2 hfac] → [vacancy] + CrF(hfac)₂. By a learned potential, the surface with 2 hfac on its Cr atom and 2 F fewer is metastable by about 1.6 eV. In r²SCAN+rVV10 the vacancy can heal by 1.5 eV. HSE06-D3(BJ) and rev-vdW-DF2 are less sure here. Its own record lists a doubt. ", "r²SCAN+rVV10": 5.91, "HSE06-D3(BJ)": 4.76, "rev-vdW-DF2": 4.4, "RPBE": 0.42}], "agreement": {"margin": 0.03, "all methods but RPBE": {"on_each_member's_sign": {"agree": 5, "disagree": 0}, "on_each_pair's_order": {"agree": 10, "disagree": 0}}, "all methods": {"on_each_member's_sign": {"agree": 5, "disagree": 0}, "on_each_pair's_order": {"agree": 5, "disagree": 5}}, "HSE06-D3(BJ) against r²SCAN+rVV10": {"on_each_member's_sign": {"agree": 5, "disagree": 0}, "on_each_pair's_order": {"agree": 10, "disagree": 0}, "mean_difference": -0.916, "mean_absolute_difference_as_percent_of_the_mean_size": 15.3, "mean_absolute_difference_in_changes_between_members_as_percent_of_their_mean_size": 42.0}, "rev-vdW-DF2 against r²SCAN+rVV10": {"on_each_member's_sign": {"agree": 5, "disagree": 0}, "on_each_pair's_order": {"agree": 10, "disagree": 0}, "mean_difference": -1.38, "mean_absolute_difference_as_percent_of_the_mean_size": 23.0, "mean_absolute_difference_in_changes_between_members_as_percent_of_their_mean_size": 20.4}, "RPBE against r²SCAN+rVV10": {"on_each_member's_sign": {"agree": 5, "disagree": 0}, "on_each_pair's_order": {"agree": 5, "disagree": 5}, "mean_difference": -4.49, "mean_absolute_difference_as_percent_of_the_mean_size": 75.1, "mean_absolute_difference_in_changes_between_members_as_percent_of_their_mean_size": 152.8}}}, {"quantity": "the energy of the whole removal from this site, in eV", "methods_and_checks": ["A model of a step in thermal atomic layer etching. Materials and reagents are varied systematically, so this pair needn't be a known or workable etch. Each value is the energy of its equation's right side less the left, so a large positive one is a very unfavourable step. What isn't in square brackets is a gas. Each gas is the one written molecule, though some would condense or form dimers, as those of Al and Ga do strongly. Plane-wave PAW DFT, with no zero-point terms. Learned potentials proposed the structures, r²SCAN+rVV10 converged them, and any other method is a single point on those. RPBE has no dispersion term, so can put a state that dispersion binds, as it does a large adsorbed molecule, far too high. This sort missed our check against the temperatures at which chlorosilanes and TiCl₄ begin to etch fluoride powders, which tests only an order. Over 17 cases, the energy of an atom's whole removal from one flat face in r²SCAN+rVV10 put 28 of 38 like pairs (74%) in the measured order, where the mark was 75% and chance gives 50%. Those cases rest on seven slabs, and no other ligand or sort of surface was tested. With two or more ligands on the atom, one search alone can miss a far lower form. "], "members": [{"member": "CH₃", "note": "[surface] + 2 CH₄ → [vacancy] + CrF(CH₃)₂ + 2 HF. In r²SCAN+rVV10 the vacancy can heal by 1.5 eV. HSE06-D3(BJ), RPBE and rev-vdW-DF2 are less sure here. Its own record lists a doubt. ", "r²SCAN+rVV10": 9.4, "HSE06-D3(BJ)": 8.89, "rev-vdW-DF2": 7.96, "RPBE": 6.27}, {"member": "Cl", "note": "[surface] + 2 HCl → [vacancy] + CrFCl₂ + 2 HF. In r²SCAN+rVV10 the vacancy can heal by 1.5 eV. HSE06-D3(BJ) and rev-vdW-DF2 are less sure here. Its own record lists a doubt. ", "r²SCAN+rVV10": 6.01, "HSE06-D3(BJ)": 5.52, "rev-vdW-DF2": 4.57, "RPBE": 2.92}, {"member": "NMe₂", "note": "[surface] + 2 HNMe₂ → [vacancy] + CrF(NMe₂)₂ + 2 HF. In r²SCAN+rVV10 the vacancy can heal by 1.5 eV. HSE06-D3(BJ) and rev-vdW-DF2 are less sure here. Its own record lists a doubt. ", "r²SCAN+rVV10": 7.13, "HSE06-D3(BJ)": 6.71, "rev-vdW-DF2": 5.55, "RPBE": 4.1}, {"member": "acac", "note": "[surface] + 2 Hacac → [vacancy] + CrF(acac)₂ + 2 HF. In r²SCAN+rVV10 the vacancy can heal by 1.5 eV. HSE06-D3(BJ) and rev-vdW-DF2 are less sure here. Its own record lists a doubt. ", "r²SCAN+rVV10": 4.59, "HSE06-D3(BJ)": 4.37, "rev-vdW-DF2": 3.67, "RPBE": 2.41}, {"member": "hfac", "note": "[surface] + 2 Hhfac → [vacancy] + CrF(hfac)₂ + 2 HF. In r²SCAN+rVV10 the vacancy can heal by 1.5 eV. HSE06-D3(BJ) and rev-vdW-DF2 are less sure here. Its own record lists a doubt. ", "r²SCAN+rVV10": 4.55, "HSE06-D3(BJ)": 4.37, "rev-vdW-DF2": 3.62, "RPBE": 2.38}], "agreement": {"margin": 0.03, "all methods but RPBE": {"on_each_member's_sign": {"agree": 5, "disagree": 0}, "on_each_pair's_order": {"agree": 9, "disagree": 0, "too_close_to_tell": 1}}, "all methods": {"on_each_member's_sign": {"agree": 5, "disagree": 0}, "on_each_pair's_order": {"agree": 9, "disagree": 0, "too_close_to_tell": 1}}, "HSE06-D3(BJ) against r²SCAN+rVV10": {"on_each_member's_sign": {"agree": 5, "disagree": 0}, "on_each_pair's_order": {"agree": 9, "disagree": 0, "too_close_to_tell": 1}, "mean_difference": -0.364, "mean_absolute_difference_as_percent_of_the_mean_size": 5.7, "mean_absolute_difference_in_changes_between_members_as_percent_of_their_mean_size": 7.6}, "rev-vdW-DF2 against r²SCAN+rVV10": {"on_each_member's_sign": {"agree": 5, "disagree": 0}, "on_each_pair's_order": {"agree": 10, "disagree": 0}, "mean_difference": -1.26, "mean_absolute_difference_as_percent_of_the_mean_size": 19.9, "mean_absolute_difference_in_changes_between_members_as_percent_of_their_mean_size": 15.0}, "RPBE against r²SCAN+rVV10": {"on_each_member's_sign": {"agree": 5, "disagree": 0}, "on_each_pair's_order": {"agree": 9, "disagree": 0, "too_close_to_tell": 1}, "mean_difference": -2.72, "mean_absolute_difference_as_percent_of_the_mean_size": 42.9, "mean_absolute_difference_in_changes_between_members_as_percent_of_their_mean_size": 23.1}}}, {"quantity": "the energy of the whole removal from the bulk crystal, in eV", "methods_and_checks": ["A model of a step in thermal atomic layer etching. Materials and reagents are varied systematically, so this pair needn't be a known or workable etch. Each value is the energy of its equation's right side less the left, so a large positive one is a very unfavourable step. What isn't in square brackets is a gas. Each gas is the one written molecule, though some would condense or form dimers, as those of Al and Ga do strongly. Plane-wave PAW DFT, with no zero-point terms. Learned potentials proposed the structures, r²SCAN+rVV10 converged them, and any other method is a single point on those. RPBE has no dispersion term, so can put a state that dispersion binds, as it does a large adsorbed molecule, far too high. This sort missed our check against the temperatures at which chlorosilanes and TiCl₄ begin to etch fluoride powders, which tests only an order. Over 17 cases, the energy of an atom's whole removal from one flat face in r²SCAN+rVV10 put 28 of 38 like pairs (74%) in the measured order, where the mark was 75% and chance gives 50%. Those cases rest on seven slabs, and no other ligand or sort of surface was tested. With two or more ligands on the atom, one search alone can miss a far lower form. "], "members": [{"member": "CH₃", "note": "[Cr's share of the crystal] + 2 CH₄ → CrF(CH₃)₂ + 2 HF. Its own record lists a doubt.", "r²SCAN+rVV10": 6.91, "HSE06-D3(BJ)": 6.39, "rev-vdW-DF2": 5.86, "RPBE": 4.75, "ωB97M-V": 6.82}, {"member": "Cl", "note": "[Cr's share of the crystal] + 2 HCl → CrFCl₂ + 2 HF. Its own record lists a doubt.", "r²SCAN+rVV10": 3.52, "HSE06-D3(BJ)": 3.02, "rev-vdW-DF2": 2.47, "RPBE": 1.4, "ωB97M-V": 3.5}, {"member": "NMe₂", "note": "[Cr's share of the crystal] + 2 HNMe₂ → CrF(NMe₂)₂ + 2 HF. Its own record lists a doubt.", "r²SCAN+rVV10": 4.64, "HSE06-D3(BJ)": 4.21, "rev-vdW-DF2": 3.45, "RPBE": 2.58, "ωB97M-V": 4.79}, {"member": "acac", "note": "[Cr's share of the crystal] + 2 Hacac → CrF(acac)₂ + 2 HF. Its own record lists a doubt.", "r²SCAN+rVV10": 2.11, "HSE06-D3(BJ)": 1.87, "rev-vdW-DF2": 1.57, "RPBE": 0.89, "ωB97M-V": 2.06}, {"member": "hfac", "note": "[Cr's share of the crystal] + 2 Hhfac → CrF(hfac)₂ + 2 HF. Its own record lists a doubt.", "r²SCAN+rVV10": 2.06, "HSE06-D3(BJ)": 1.87, "rev-vdW-DF2": 1.52, "RPBE": 0.86, "ωB97M-V": 2.11}], "agreement": {"margin": 0.03, "all methods but RPBE": {"on_each_member's_sign": {"agree": 5, "disagree": 0}, "on_each_pair's_order": {"agree": 9, "disagree": 1}}, "all methods": {"on_each_member's_sign": {"agree": 5, "disagree": 0}, "on_each_pair's_order": {"agree": 9, "disagree": 1}}, "HSE06-D3(BJ) against r²SCAN+rVV10": {"on_each_member's_sign": {"agree": 5, "disagree": 0}, "on_each_pair's_order": {"agree": 9, "disagree": 0, "too_close_to_tell": 1}, "mean_difference": -0.376, "mean_absolute_difference_as_percent_of_the_mean_size": 9.8, "mean_absolute_difference_in_changes_between_members_as_percent_of_their_mean_size": 7.5}, "rev-vdW-DF2 against r²SCAN+rVV10": {"on_each_member's_sign": {"agree": 5, "disagree": 0}, "on_each_pair's_order": {"agree": 10, "disagree": 0}, "mean_difference": -0.874, "mean_absolute_difference_as_percent_of_the_mean_size": 22.7, "mean_absolute_difference_in_changes_between_members_as_percent_of_their_mean_size": 14.8}, "ωB97M-V against r²SCAN+rVV10": {"on_each_member's_sign": {"agree": 5, "disagree": 0}, "on_each_pair's_order": {"agree": 9, "disagree": 1}, "mean_difference": 0.008, "mean_absolute_difference_as_percent_of_the_mean_size": 1.9, "mean_absolute_difference_in_changes_between_members_as_percent_of_their_mean_size": 4.7}, "RPBE against r²SCAN+rVV10": {"on_each_member's_sign": {"agree": 5, "disagree": 0}, "on_each_pair's_order": {"agree": 9, "disagree": 0, "too_close_to_tell": 1}, "mean_difference": -1.75, "mean_absolute_difference_as_percent_of_the_mean_size": 45.5, "mean_absolute_difference_in_changes_between_members_as_percent_of_their_mean_size": 23.1}}}]}